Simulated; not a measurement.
{"formula": "Hf2Fe5B4", "space_group": "Fmmm", "property": "magnetic ground state among collinear orders", "method": {"name": "r²SCAN", "program": "dft", "known_error": "On metals of V to Ni other than oxides and halides in our tests, it told rightly whether a magnet has a net moment or is an antiferromagnet in 82 of 96, made strong magnets' net moments 14% too large on average, and gave moments to 13 of 22 that have no magnetic order. Its competing phases and elements may have used any of our builds. Put on one zero, their energies agreed within 0.13 meV per atom in nine of ten, but about one magnetic run in fifty ended in another state."}, "notes": ["The moments are spins alone, and a site's is that within a sphere whose radius is about 0.4 of its atom's shortest bond.", "A label such as Fe1 counts that element's sites, in the structure's order.", "The values with spin–orbit coupling rest on a further run, with no atom moved and the spins started along c. All the others leave it out.", "Moments that are too large can reverse the polarisation's sign, as they do in iron.", "r²SCAN puts the magnetic metals Cr, Fe and Co too low in energy beside many of their compounds, so one that has been made can seem unstable, most of all where that element is among its competing phases.", "In our tests r²SCAN made most magnetic metals' net moments too large, a few by over half. A weak moment can be several times too large, and even a large one may not be real."], "caution": "Some of these results are doubtful; see the notes after them.", "structure": {"cell": {"a": 4.834, "b": 8.711, "c": 11.151}, "sites": [["Hf", "8i", 0, 0, 0.3577], ["Fe", "4a", 0, 0, 0], ["Fe", "8e", 0.25, 0.25, 0], ["Fe", "8f", 0.25, 0.25, 0.25], ["B", "16m", 0, 0.1265, 0.1457]], "relaxed_in": "r²SCAN", "starting_structure": "a calculated one from the Alexandria database"}, "values": {"magnetic_order": "ferrimagnetic", "kind_of_order_is_decided_in_this_method": true, "net_moment_μB_per_formula_unit": 2.86, "magnetisation_T": 0.28, "site_moments_μB": {"Hf": -0.16, "Fe1": 1.08, "Fe2": 2.41, "Fe3": -1.05}, "spin_polarisation_at_fermi_level_percent": -16, "with_spin_orbit": {"sizes_of_spin_moments_μB": {"Hf": 0.16, "Fe": {"from": 1.06, "to": 2.4}}, "net_spin_moment_μB_per_formula_unit": 2.83}, "without_it_on_the_same_k_points": {"sizes_of_spin_moments_μB": {"Hf": 0.16, "Fe": {"from": 1.07, "to": 2.4}}, "net_spin_moment_μB_per_formula_unit": 2.8}, "list_of_orders": [{"order": "the ground state's order (spins opposed in none of the Fe2–Fe2 pairs at 2.42 Å, none of the Fe1–Fe2 pairs at 2.49 Å and all of the Fe2–Fe3 pairs at 2.79 Å)", "energy_meV_per_magnetic_atom": 0}, {"order": "spins opposed in none of the Fe2–Fe2 pairs at 2.42 Å, none of the Fe1–Fe2 pairs at 2.49 Å and half of the Fe2–Fe3 pairs at 2.79 Å", "energy_meV_per_magnetic_atom": 22}, {"order": "parallel spins", "energy_meV_per_magnetic_atom": 48}, {"order": "spins opposed in all of the Fe2–Fe2 pairs at 2.42 Å, half of the Fe1–Fe2 pairs at 2.49 Å and half of the Fe2–Fe3 pairs at 2.79 Å", "energy_meV_per_magnetic_atom": 133}]}, "ground_state": {"method": "r²SCAN", "program": "dft", "energy_above_hull_meV_per_atom": 254}, "notes_on_the_results": {"notes": ["By their coarse meshes of k-points, the list's energies can be several meV off.", "The polarisation is averaged over about 0.1 eV, and is negative since it favours the minority spin.", "Spins are parallel out to 2.49 Å, and opposed in all of the Fe2–Fe3 pairs at 2.79 Å and in all at 3.69 Å.", "No state is clearly lower than this one, of those found from 24 collinear starts. The list's distances and energies, per Fe, are from rougher runs with fewer k-points, on the structure relaxed from parallel spins. With the two compared states relaxed and with the full k-points, this state lies 42 meV per Fe below parallel spins. The list leaves out further states, from +87 up."]}}